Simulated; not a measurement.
{"material": "amorphous SiO₂/largely crystalline HfO₂ with an oxide layer of 75% V and 25% Be", "family": "dipole layers between amorphous silica and largely crystalline hafnia", "design": {"dopant": "Be", "codopant": "V", "share": 75}, "added_cations_1e14_per_cm2": {"Be": 1.81, "V": 5.44}, "method": "Learned potentials made this structure. NEP89 quenched the two films, and PET-MAD relaxed them, and then, with every mass set to 25 u, melted the middle of the stack at 5000 K, held it at 3200 K for 4.5 ps, cooled it to 1400 K in 9 ps and then to 100 K, and relaxed it. r²SCAN at 500 eV (PAW, Γ point, dipole correction) then relaxed it for up to 12 steps, towards 0.12 eV/Å. Atoms tagged 0 stayed where the potentials put them, and those tagged 2 moved as one body. The undoped stacks' and crystalline oxides' values were calculated beforehand in the DFT code, with the same PAW files. A threshold shift is the vacuum step of a blank, which is the same stack with a layer of HfO₂, less this stack's.", "check_against_measurements": "This method missed its check: for six elements, differences between mean shifts were 0.32 V off, where 0.25 was allowed and predicting no change gives 0.44. That supports a large change's direction, and not its size. The other quantities are unchecked. No measured shift was compared for Be. No measured shift was compared for V.", "limits": "There is no silicon channel, gate metal or fixed charge, and the layer was put at the interface by hand. The potentials have no explicit long-range electrostatics. PET-MAD's energies favour large dipoles more than r²SCAN's do, so it probably exaggerates differences between layers. The slab's free faces can set its gap. The melt's height is fixed by an assumed volume for each oxide, which the added thickness mostly repeats.", "note": "This is one small glass. Its step scatters from glass to glass by 0.6 to 1.2 V, depending on the layer, so only the mean of many is a prediction. A state's shares are as the DFT code divides it among the atoms, and another division would give other shares.", "zero_of_the_shifts": "The blank only adds HfO₂ to HfO₂, which should shift nothing, yet its vacuum step lies 0.26 ± 0.05 V from that of the stack with no layer, for an unknown cause. So the zero of these shifts is unsure by about that much, and those from the blank were mostly more negative than the measured ones.", "threshold_shift_of_all_cells_V": {"mean": 0.0, "standard_error": 0.072, "cells": 127, "mean_from_the_stack_with_no_layer": 0.265}, "r2SCAN": {"vacuum_step_hafnia_less_silica_eV": -1.752, "slab_gap_eV": 1.851, "highest_filled_state_shares": {"O": 0.95, "Si": 0.04, "Hf": 0.01, "V": 0.0, "Be": 0.0}, "lowest_empty_state_shares": {"O": 0.22, "Si": 0.0, "Hf": 0.04, "V": 0.73, "Be": 0.01}, "threshold_shift_V": -0.109, "largest_force_left_eV_per_angstrom": 0.104, "dopants": {"Be": {"effective_coordination_number": 3.46, "oxygen_bond_angstrom": 1.61, "share_of_its_oxygens_on_Si": 0.0, "share_of_its_oxygens_on_Hf": 0.71}, "V": {"effective_coordination_number": 3.87, "oxygen_bond_angstrom": 1.733, "share_of_its_oxygens_on_Si": 0.16, "share_of_its_oxygens_on_Hf": 0.68}}, "Si_O_Si_bridges": 44, "oxygens_on_one_Si": 8, "O_O_bonds": 0}, "structure_from_the_learned_potentials": {"cell_angstrom": [10.5, 10.5, 29.0], "elements": "O O O O Si O Si O O O O O Si O O Si Si Si O Si Si O O O Si O Si O O Si O O O Si O O O O O Si Si O O Si O O O O O Si Si O O O O O O Si Si O Si O O O Si Si O O Si O O Si O Hf Hf O O O O O O O O O O O O Hf O O Hf Hf O O O Hf Hf O O Hf O Hf Hf O Hf Hf Hf Hf O O Hf O Hf O O O O O O O O O O Hf O O O O Hf Hf Hf Hf O O O O Hf O Hf O O Hf O O O O V O Be O V O O O V V V O O O O O V O O O O O Be", "tags": "0100111100100001010001101111000100100000111011001000101111110001101011012121122222111221122212221112111211211122221211112111212221121222222121111111111111111111111111111", "positions_angstrom": [[7.958, 3.794, 7.413], [6.302, 8.806, 9.781], [5.118, 6.359, 5.113], [9.864, 5.05, 5.862], [2.987, 9.472, 9.402], [0.992, 2.725, 9.636], [3.21, 4.468, 10.608], [8.23, 8.646, 11.561], [9.252, 0.925, 7.564], [0.346, 1.408, 5.431], [3.194, 3.221, 11.643], [6.62, 9.999, 7.427], [1.799, 3.466, 8.375], [5.679, 4.941, 7.202], [5.818, 0.955, 5.254], [9.766, 8.174, 11.794], [1.825, 1.175, 6.109], [7.041, 7.808, 10.793], [1.164, 7.209, 6.32], [4.845, 2.131, 5.804], [5.746, 4.946, 5.569], [6.428, 3.293, 9.463], [2.267, 3.587, 14.197], [1.703, 10.051, 6.114], [1.016, 1.228, 10.316], [3.492, 6.997, 12.794], [8.043, 3.76, 12.79], [8.236, 3.248, 11.258], [5.318, 7.782, 7.442], [0.31, 5.913, 6.894], [3.46, 8.271, 5.768], [2.095, 5.699, 10.811], [8.858, 8.914, 8.593], [5.643, 9.071, 8.376], [3.248, 8.216, 10.42], [2.117, 8.838, 8.193], [7.311, 4.863, 5.104], [4.976, 3.59, 5.052], [1.847, 2.175, 7.397], [2.095, 8.552, 6.594], [9.238, 7.432, 9.154], [0.176, 9.363, 12.347], [10.328, 0.253, 9.785], [9.296, 1.217, 5.935], [9.33, 4.494, 13.461], [3.192, 3.912, 9.075], [4.357, 10.012, 8.694], [9.771, 6.56, 7.919], [7.89, 6.776, 9.814], [6.4, 3.652, 7.886], [5.002, 7.804, 5.842], [8.697, 2.614, 5.358], [10.309, 7.571, 10.388], [8.28, 0.032, 5.385], [7.858, 0.978, 9.608], [8.791, 0.724, 12.396], [4.433, 5.559, 10.869], [9.003, 0.06, 8.887], [7.296, 1.128, 12.878], [9.704, 7.072, 13.011], [6.719, 10.214, 5.789], [3.318, 1.574, 5.531], [5.481, 2.404, 7.314], [0.792, 1.38, 11.928], [10.324, 0.404, 12.798], [8.514, 4.124, 5.916], [2.339, 0.301, 10.06], [6.064, 8.851, 5.165], [7.236, 2.242, 10.402], [5.987, 7.3, 11.825], [1.253, 4.799, 7.626], [3.281, 6.801, 11.222], [6.326, 2.479, 22.124], [0.025, 9.538, 19.215], [7.79, 2.477, 23.516], [5.309, 5.962, 18.251], [7.375, 1.191, 19.177], [1.073, 5.98, 22.127], [1.073, 9.484, 22.124], [1.076, 2.483, 22.134], [9.048, 9.493, 21.926], [3.837, 7.733, 23.883], [2.195, 1.884, 18.788], [4.743, 4.199, 13.575], [8.927, 6.043, 15.538], [6.643, 4.225, 23.946], [3.8, 9.494, 21.927], [0.461, 9.467, 15.664], [3.306, 0.404, 16.974], [3.835, 4.231, 23.893], [5.213, 7.728, 22.417], [7.795, 5.976, 23.515], [3.183, 7.296, 17.991], [1.398, 7.732, 23.936], [9.051, 2.48, 21.934], [5.207, 0.73, 22.416], [1.472, 6.523, 17.188], [10.161, 0.799, 20.185], [4.628, 7.658, 20.337], [10.457, 0.733, 22.418], [4.551, 0.817, 20.297], [4.869, 7.469, 16.816], [3.97, 9.461, 19.804], [6.648, 7.728, 23.942], [3.783, 5.887, 19.706], [7.057, 9.11, 15.084], [7.795, 9.481, 23.513], [1.223, 3.757, 18.625], [7.922, 6.55, 19.08], [1.832, 4.578, 16.99], [2.545, 5.98, 23.513], [6.322, 9.479, 22.127], [2.544, 2.481, 23.521], [9.083, 4.232, 23.89], [1.427, 5.859, 19.269], [1.391, 0.73, 23.945], [4.713, 6.428, 15.271], [7.422, 4.427, 17.548], [2.113, 9.777, 19.233], [0.627, 10.486, 17.398], [9.082, 0.729, 23.891], [4.738, 2.626, 18.45], [2.9, 3.969, 19.868], [9.834, 5.994, 19.856], [6.64, 0.73, 23.942], [10.394, 7.833, 20.354], [3.833, 0.733, 23.889], [1.394, 4.234, 23.948], [10.46, 7.732, 22.414], [8.883, 2.363, 19.835], [8.711, 7.278, 17.156], [10.459, 4.229, 22.422], [9.851, 5.454, 17.806], [9.05, 5.982, 21.93], [9.087, 7.734, 23.883], [3.802, 5.977, 21.93], [2.544, 9.484, 23.511], [3.8, 2.485, 21.935], [5.207, 4.226, 22.421], [7.127, 5.112, 12.996], [6.324, 5.976, 22.131], [5.246, 6.174, 13.338], [9.751, 2.93, 18.08], [8.485, 9.288, 18.539], [5.514, 9.477, 18.463], [6.677, 10.446, 13.73], [6.806, 5.106, 18.991], [1.291, 7.645, 15.606], [2.054, 0.456, 17.975], [4.036, 1.46, 14.347], [8.568, 6.101, 13.882], [7.485, 2.534, 13.695], [10.389, 4.054, 20.303], [7.812, 4.134, 20.035], [3.742, 2.358, 19.633], [3.523, 3.036, 13.434], [3.734, 0.078, 15.369], [0.014, 7.922, 17.83], [7.148, 7.286, 14.107], [6.84, 7.806, 16.766], [2.38, 9.874, 14.779], [10.484, 0.424, 14.388], [7.078, 10.281, 18.23], [5.335, 4.605, 20.225], [9.011, 8.791, 15.684], [4.971, 9.226, 15.558], [7.152, 0.146, 16.618], [6.368, 1.514, 11.582], [8.986, 4.166, 17.526]]}, "structure_after_r2SCAN": {"cell_angstrom": [10.5, 10.5, 29.0], "elements": "O O O O Si O Si O O O O O Si O O Si Si Si O Si Si O O O Si O Si O O Si O O O Si O O O O O Si Si O O Si O O O O O Si Si O O O O O O Si Si O Si O O O Si Si O O Si O O Si O Hf Hf O O O O O O O O O O O O Hf O O Hf Hf O O O Hf Hf O O Hf O Hf Hf O Hf Hf Hf Hf O O Hf O Hf O O O O O O O O O O Hf O O O O Hf Hf Hf Hf O O O O Hf O Hf O O Hf O O O O V O Be O V O O O V V V O O O O O V O O O O O Be", "tags": "0100111100100001010001101111000100100000111011001000101111110001101011012121122222111221122212221112111211211122221211112111212221121222222121111111111111111111111111111", "positions_angstrom": [[7.958, 3.794, 7.413], [6.294, 8.786, 9.788], [5.118, 6.359, 5.113], [9.864, 5.05, 5.862], [2.992, 9.47, 9.398], [0.987, 2.741, 9.626], [3.323, 4.518, 10.565], [8.304, 8.734, 11.523], [9.252, 0.925, 7.564], [0.346, 1.408, 5.431], [3.445, 3.282, 11.62], [6.62, 9.999, 7.427], [1.799, 3.466, 8.375], [5.679, 4.941, 7.202], [5.818, 0.955, 5.254], [9.836, 8.253, 11.763], [1.825, 1.175, 6.109], [7.102, 7.847, 10.808], [1.164, 7.209, 6.32], [4.845, 2.131, 5.804], [5.746, 4.946, 5.569], [6.431, 3.299, 9.47], [2.379, 3.486, 14.124], [1.703, 10.051, 6.114], [1.039, 1.24, 10.281], [3.654, 7.001, 12.795], [8.132, 3.863, 12.815], [8.239, 3.352, 11.274], [5.318, 7.782, 7.442], [0.31, 5.913, 6.894], [3.46, 8.271, 5.768], [2.179, 5.687, 10.911], [8.858, 8.914, 8.593], [5.643, 9.071, 8.376], [3.251, 8.244, 10.451], [2.117, 8.838, 8.193], [7.311, 4.863, 5.104], [4.976, 3.59, 5.052], [1.847, 2.175, 7.397], [2.095, 8.552, 6.594], [9.272, 7.443, 9.156], [0.262, 9.434, 12.311], [10.338, 0.263, 9.788], [9.296, 1.217, 5.935], [9.456, 4.594, 13.42], [3.198, 3.914, 9.059], [4.357, 10.012, 8.694], [9.771, 6.56, 7.919], [7.944, 6.791, 9.857], [6.4, 3.652, 7.886], [5.002, 7.804, 5.842], [8.697, 2.614, 5.358], [10.366, 7.611, 10.371], [8.28, 0.032, 5.385], [7.889, 1.016, 9.638], [8.926, 0.823, 12.442], [4.512, 5.664, 10.677], [9.006, 0.07, 8.894], [7.432, 1.216, 12.93], [9.804, 7.18, 13.012], [6.719, 10.214, 5.789], [3.318, 1.574, 5.531], [5.481, 2.404, 7.314], [0.905, 1.435, 11.892], [10.461, 0.475, 12.784], [8.514, 4.124, 5.916], [2.354, 0.319, 10.016], [6.064, 8.851, 5.165], [7.269, 2.29, 10.428], [6.129, 7.316, 11.906], [1.253, 4.799, 7.626], [3.378, 6.815, 11.224], [6.742, 2.739, 22.246], [0.427, 9.76, 19.31], [8.207, 2.737, 23.639], [5.698, 6.135, 18.381], [7.793, 1.391, 19.262], [1.489, 6.24, 22.249], [1.49, 9.744, 22.246], [1.492, 2.743, 22.256], [9.465, 9.753, 22.048], [4.253, 7.993, 24.005], [2.612, 2.089, 18.889], [4.824, 4.358, 13.651], [9.181, 6.138, 15.582], [7.059, 4.485, 24.068], [4.216, 9.754, 22.05], [0.796, 9.656, 15.689], [3.648, 0.668, 16.977], [4.252, 4.491, 24.016], [5.629, 7.988, 22.539], [8.212, 6.236, 23.638], [3.552, 7.525, 18.093], [1.814, 7.992, 24.058], [9.468, 2.74, 22.057], [5.623, 0.99, 22.538], [1.867, 6.683, 17.29], [10.571, 1.024, 20.299], [5.017, 7.903, 20.445], [10.873, 0.992, 22.541], [4.961, 1.067, 20.399], [5.25, 7.626, 16.968], [4.375, 9.71, 19.926], [7.065, 7.987, 24.064], [4.18, 6.119, 19.845], [7.391, 9.241, 15.193], [8.212, 9.741, 23.635], [1.617, 3.947, 18.749], [8.349, 6.687, 19.182], [2.276, 4.744, 17.126], [2.962, 6.24, 23.635], [6.739, 9.739, 22.249], [2.96, 2.741, 23.643], [9.499, 4.491, 24.012], [1.862, 6.062, 19.371], [1.808, 0.99, 24.067], [4.924, 6.614, 15.426], [7.846, 4.571, 17.694], [2.529, 10.013, 19.307], [1.019, 10.605, 17.455], [9.499, 0.989, 24.013], [5.14, 2.902, 18.567], [3.28, 4.186, 20.007], [10.32, 6.309, 19.905], [7.056, 0.99, 24.064], [10.879, 8.115, 20.508], [4.25, 0.992, 24.012], [1.811, 4.494, 24.07], [10.877, 7.992, 22.536], [9.279, 2.574, 19.962], [9.11, 7.401, 17.196], [10.876, 4.489, 22.544], [10.292, 5.597, 17.858], [9.466, 6.242, 22.052], [9.504, 7.994, 24.005], [4.219, 6.237, 22.052], [2.96, 9.744, 23.633], [4.216, 2.744, 22.057], [5.624, 4.486, 22.543], [7.244, 5.214, 13.146], [6.74, 6.235, 22.253], [5.394, 6.312, 13.49], [10.165, 3.093, 18.212], [8.886, 9.479, 18.636], [5.925, 9.692, 18.589], [6.888, 10.535, 13.837], [7.213, 5.262, 19.123], [1.464, 7.781, 15.737], [2.448, 0.656, 18.045], [4.343, 1.556, 14.331], [8.74, 6.192, 13.946], [7.602, 2.634, 13.728], [10.742, 4.334, 20.4], [8.089, 4.257, 20.203], [4.15, 2.612, 19.75], [3.722, 3.094, 13.408], [4.084, 0.22, 15.415], [0.351, 7.971, 18.1], [7.359, 7.418, 14.208], [7.225, 7.951, 16.883], [2.722, 9.972, 14.868], [10.727, 0.508, 14.361], [7.494, 10.474, 18.326], [5.699, 4.834, 20.369], [9.36, 8.926, 15.786], [5.317, 9.383, 15.705], [7.555, 0.3, 16.702], [6.464, 1.552, 11.653], [9.417, 4.321, 17.622]]}, "run_times": ["melt and quench of 2 cells with the learned potential PET-MAD, 64 runs (169 atoms): 3,076 to 5,686 s each on 4 vCPUs (AMD EPYC, Intel Xeon).", "r²SCAN relaxation, 127 runs (169 atoms): 107 to 1,197 s each on 16 vCPUs (AMD EPYC, Intel Xeon).", "HSE06 single point, 4 runs (169 atoms): 589 to 665 s each on 16 vCPUs (AMD EPYC)."]}